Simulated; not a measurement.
{"formula": "Ba3Dy4O9", "space_group": "R32", "property": "infrared spectrum", "method": {"name": "r²SCAN, from the harmonic vibrations at Γ and the Born charges", "program": "our DFT code", "known_error": "In our tests of r²SCAN on 200 measured infrared and Raman lines of 41 crystals, half of the frequencies were within 1.6% and nine in ten within 7%, soft ones worst, but no intensity was compared with a measurement; none of those tests used our PAW files with 4f in the core."}, "notes": ["By symmetry, the optical modes are 7A1, seen in Raman spectra alone; 8A2, seen in infrared spectra alone; and 15E, seen in both Raman and infrared spectra.", "Only a few kinds of bond are examined in naming a mode's motion, so it may also stretch others.", "The lines are at their harmonic, transverse frequencies. Stability away from Γ wasn't calculated. Intensities are areas, averaged over directions and for a mole of the formula as it's written. A relative one has the largest as 100, and is null where symmetry forbids the line. Brackets give the direction of the field that is absorbed. Only the main shares of the kinetic energy are given.", "The remaining notes are on the crystal's structure and ground state.", "A measured crystal that otherwise matches it is reported with a distortion to a lower symmetry, which the calculated one lacks.", "Dy is calculated as trivalent, with its 4f electrons held in the core, so their moment and levels are left out. Its PAW file is pslibrary's, regenerated with an added f projector that was set by agreement with VASP.", "The gap in r²SCAN is usually too narrow, but the 4f levels that are left out, above all Pr's and Tb's, can really lie inside a wide gap, and make the real one narrower still."], "caution": "Some of these results are doubtful; see the notes after them.", "values": {"infrared_active_lines": 23, "strongest_line_cm-1": 239, "its_intensity_km_per_mol": 3216, "total_intensity_km_per_mol": 12651, "highest_polar_longitudinal_frequency_cm-1": 672, "lines": [{"frequency_cm-1": 14, "symmetry": "A2 (∥ c)", "relative_intensity": 5, "raman_active": false, "kinetic_energy": "Ba 84%"}, {"frequency_cm-1": 75, "symmetry": "E (⊥ c)", "relative_intensity": 7, "raman_active": true, "kinetic_energy": "Ba 41%, Dy 36%, O 23%"}, {"frequency_cm-1": 79, "symmetry": "E (⊥ c)", "relative_intensity": 0, "raman_active": true, "kinetic_energy": "Ba 78%, Dy 20%"}, {"frequency_cm-1": 103, "symmetry": "A1", "relative_intensity": null, "raman_active": true, "kinetic_energy": "Ba 74%, Dy 25%"}, {"frequency_cm-1": 106, "symmetry": "E (⊥ c)", "relative_intensity": 10, "raman_active": true, "kinetic_energy": "Ba 82%"}, {"frequency_cm-1": 111, "symmetry": "A2 (∥ c)", "relative_intensity": 0, "raman_active": false, "kinetic_energy": "Ba 65%, O 20%, Dy 15%"}, {"frequency_cm-1": 130, "symmetry": "A1", "relative_intensity": null, "raman_active": true, "kinetic_energy": "Dy 85%"}, {"frequency_cm-1": 133, "symmetry": "E (⊥ c)", "relative_intensity": 4, "raman_active": true, "kinetic_energy": "Dy 59%, Ba 31%"}, {"frequency_cm-1": 134, "symmetry": "A2 (∥ c)", "relative_intensity": 4, "raman_active": false, "kinetic_energy": "O 79%"}, {"frequency_cm-1": 139, "symmetry": "E (⊥ c)", "relative_intensity": 3, "raman_active": true, "kinetic_energy": "Dy 52%, O 26%, Ba 22%"}, {"frequency_cm-1": 161, "symmetry": "E (⊥ c)", "relative_intensity": 5, "raman_active": true, "kinetic_energy": "O 75%, Dy 20%"}, {"frequency_cm-1": 189, "symmetry": "E (⊥ c)", "relative_intensity": 6, "raman_active": true, "kinetic_energy": "Dy 91%"}, {"frequency_cm-1": 190, "symmetry": "A2 (∥ c)", "relative_intensity": 2, "raman_active": false, "kinetic_energy": "Dy 91%"}, {"frequency_cm-1": 191, "symmetry": "A1", "relative_intensity": null, "raman_active": true, "kinetic_energy": "Dy 73%"}, {"frequency_cm-1": 196, "symmetry": "A1", "relative_intensity": null, "raman_active": true, "kinetic_energy": "O 94%"}, {"frequency_cm-1": 202, "symmetry": "E (⊥ c)", "relative_intensity": 8, "raman_active": true, "kinetic_energy": "O 75%, Dy 22%"}, {"frequency_cm-1": 217, "symmetry": "E (⊥ c)", "relative_intensity": 30, "raman_active": true, "kinetic_energy": "O 85%"}, {"frequency_cm-1": 239, "symmetry": "A2 (∥ c)", "relative_intensity": 100, "raman_active": false, "kinetic_energy": "O 80%, Dy 18%", "motion": "stretches Dy–O"}, {"frequency_cm-1": 241, "symmetry": "A1", "relative_intensity": null, "raman_active": true, "kinetic_energy": "O 92%"}, {"frequency_cm-1": 274, "symmetry": "E (⊥ c)", "relative_intensity": 82, "raman_active": true, "kinetic_energy": "O 89%"}, {"frequency_cm-1": 319, "symmetry": "E (⊥ c)", "relative_intensity": 0, "raman_active": true, "kinetic_energy": "O 97%"}, {"frequency_cm-1": 331, "symmetry": "E (⊥ c)", "relative_intensity": 0, "raman_active": true, "kinetic_energy": "O 99%"}, {"frequency_cm-1": 386, "symmetry": "A1", "relative_intensity": null, "raman_active": true, "kinetic_energy": "O 98%", "motion": "stretches Dy–O"}, {"frequency_cm-1": 390, "symmetry": "A2 (∥ c)", "relative_intensity": 3, "raman_active": false, "kinetic_energy": "O 93%"}, {"frequency_cm-1": 438, "symmetry": "E (⊥ c)", "relative_intensity": 95, "raman_active": true, "kinetic_energy": "O 97%", "motion": "stretches Dy–O"}, {"frequency_cm-1": 487, "symmetry": "E (⊥ c)", "relative_intensity": 2, "raman_active": true, "kinetic_energy": "O 99%", "motion": "stretches Dy–O"}, {"frequency_cm-1": 499, "symmetry": "E (⊥ c)", "relative_intensity": 3, "raman_active": true, "kinetic_energy": "O 99%", "motion": "stretches Dy–O"}, {"frequency_cm-1": 545, "symmetry": "A2 (∥ c)", "relative_intensity": 23, "raman_active": false, "kinetic_energy": "O 99%", "motion": "stretches Dy–O"}, {"frequency_cm-1": 612, "symmetry": "A1", "relative_intensity": null, "raman_active": true, "kinetic_energy": "O 98%", "motion": "stretches Dy–O"}, {"frequency_cm-1": 671, "symmetry": "A2 (∥ c)", "relative_intensity": 0, "raman_active": false, "kinetic_energy": "O 99%", "motion": "stretches Dy–O"}]}, "structure": {"cell": {"a": 6.094, "c": 25.412}, "sites": [["Ba", "3a", 0, 0, 0], ["Ba", "6c", 0, 0, 0.4171], ["Dy", "6c", 0, 0, 0.1565], ["Dy", "6c", 0, 0, 0.2819], ["O", "9d", 0.5647, 0, 0], ["O", "18f", 0.0138, 0.4445, 0.4439]], "relaxed_in": "r²SCAN", "starting_structure": "a measured one from the Crystallography Open Database"}, "ground_state": {"method": "r²SCAN", "program": "our DFT code", "energy_above_hull_meV_per_atom": 21, "magnetic_order_without_4f_moments": "none"}, "notes_on_the_results": {"notes": ["The second strongest line, at 438 cm⁻¹, is 95% as strong as the strongest, so a small error could make them change places.", "The Born charges, as means over directions and each element's atoms, are 2.69 for Ba, 3.68 for Dy and −2.53 for O. A line's dipole needn't follow from the mean Born charges, since their principal values run from −3.43 to −1.80 for O.", "The polar mode at 14 cm⁻¹ is so soft that a small error in the forces would move it far.", "The lowest vibration at Γ, at 14 cm⁻¹, is too near zero to tell whether the crystal would distort.", "The remaining notes are on the crystal's structure and ground state.", "The crystal's relaxation began in space group R3 with 16 atoms in the primitive cell, and ended within 0.03 Å of the higher symmetry of space group R32."]}, "run_times": {"this_property": ["Our DFT code, r²SCAN DFPT Γ-point phonons, permittivity and Born charges with their ground state (16 atoms, 32 k-points, 144-point k-mesh for the field's response in a reduced basis): 8.0 min on 16 vCPUs (AMD EPYC)."]}}